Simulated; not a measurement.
{"formula": "MgFeInO4", "space_group": "Imma", "property": "Bader charges", "method": {"name": "r²SCAN+U (U = 2.5 eV on Fe), with Bader's analysis of the density", "program": "our DFT code", "known_error": "In our tests on over 100 crystals, our DFT code's and VASP's mean charges of an element differed by 0.01 e in the median, and by about 0.3 e at most, in perchlorates, where our DFT code's match a calculation with all the electrons."}, "notes": ["Sites are numbered by element in the order of the structure's list, and are given only where an element's atoms differ by 0.05 e or more.", "A Bader charge is not an oxidation state: in a salt it's usually smaller, and in an alloy it also counts how the atoms share the space.", "Our own script averages the atoms' charges, and gives any maximum of the density on a bond between two like atoms of a non-metal or metalloid to those atoms.", "The remaining notes are on the crystal's structure and ground state.", "In our tests on oxides, the gap in r²SCAN with a U missed measured ones by 0.5 eV on average, and was about as often too wide as too narrow.", "r²SCAN+U can choose the wrong magnetic order, or give one to a crystal that really has none."], "values": {"mean_charges_e": {"Mg": 1.75, "Fe": 1.86, "In": 1.93, "O": -1.39}, "charges_of_unlike_sites_e": {"O1": -1.41, "O2": -1.36}, "mean_basin_volumes_Å3": {"Mg": 4.6, "Fe": 9.8, "In": 11.0, "O": 13.8}}, "structure": {"cell": {"a": 6.074, "b": 6.185, "c": 8.61}, "sites": [["Mg", "4c", 0.25, 0.25, 0.25], ["Fe", "4e", 0, 0.25, 0.6294], ["In", "4a", 0, 0, 0], ["O", "8h", 0, 0.0105, 0.2498], ["O", "8i", 0.2479, 0.25, 0.0069]], "relaxed_in": "r²SCAN+U (U = 2.5 eV on Fe)", "starting_structure": "a calculated one from the Alexandria database"}, "ground_state": {"method": "r²SCAN+U", "program": "our DFT code", "energy_above_hull_meV_per_atom": 54, "magnetic_order": "antiferromagnetic"}, "run_times": {"this_property": ["Our DFT code, r²SCAN+U single point with Bader charges (28 atoms, 108 k-points, spin-polarised): 46 s on 16 vCPUs (AMD EPYC)."]}}